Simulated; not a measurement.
{"formula": "HfFeRuSn", "space_group": "F-43m", "property": "phonon spectrum", "method": {"name": "harmonic phonons by finite displacements in r²SCAN", "program": "The DFT code for the forces and phonopy 4.13 for the dynamical matrices, with our own scripts for the force constants, their interpolation and the sums", "known_error": "In our tests on crystals that r²SCAN makes magnetic metals, the highest optical frequency at Γ, without any longitudinal shift, was typically 4% from the measured one and at worst 19% (12 crystals), but it gave a stable ferromagnet (hcp Co) a large imaginary mode in two programs. Those tests had phonopy's usual interpolation, and not this one, which hasn't been tested against measurement. It's least sure for the softest sound waves, which it can make too stiff or too soft, and so for the displacements, above all in layers, chains or molecules."}, "notes": ["The force constants are from frozen waves at 4 distinct wavevectors, on a superlattice that is at least 8 Å across.", "Its magnetic state has less symmetry than its space group, as has any distortion that comes with it, which can split modes, and where it makes two kinds of one named point, the softer is listed.", "The electrons are smeared by 0.15 eV, which weakens any anomaly that comes from the Fermi surface.", "On a superlattice under 10 Å across the displacements may be off by 5% or more, since it has few of the long waves on which they rest.", "The sums over the modes are given whether or not the crystal survives to each temperature, and leave out anharmonicity, thermal expansion, the electrons' part and the spins' part.", "The k-points can move a metal's low modes far: in our tests a denser mesh raised one by half in one metal, and made a large imaginary one real in another.", "The spectrum is that of this magnetic state, and weak moments that the real metal lacks could hide an instability.", "An instability that the Fermi surface causes between the calculated wavevectors could be missed, as could a weak one to a uniform strain.", "The Debye temperature is that of a Debye spectrum with the same mean frequency, and can lie far from the usual one, which rests on the sound waves.", "The values leave out spin–orbit coupling.", "The remaining notes are on the crystal's structure and ground state.", "r²SCAN puts the magnetic metals Cr, Fe and Co too low in energy beside many of their compounds, so one that has been made can seem unstable, most of all where that element is among its competing phases. r²SCAN puts grey tin, the reference for Sn, about 0.1 eV per atom too far below white tin, the metal (against the real difference in Mehl et al., arXiv:2010.07168). So a metal's formation energy can be about 0.1 eV too high for each Sn atom, as our fit to measured intermetallics also finds, with a wide scatter. That changes its energy above the hull only where elemental Sn is a competing phase.", "r²SCAN can choose the wrong magnetic order, or give one to a crystal that really has none."], "caution": "Some of these results are doubtful; see the notes after them.", "structure": {"cell": {"a": 6.318}, "sites": [["Hf", "4a", 0, 0, 0], ["Fe", "4c", 0.25, 0.25, 0.25], ["Ru", "4d", 0.75, 0.75, 0.75], ["Sn", "4b", 0.5, 0.5, 0.5]], "relaxed_in": "r²SCAN", "starting_structure": "a calculated one from the Open Quantum Materials Database"}, "values": {"has_imaginary_modes": false, "highest_frequency_cm-1": 233, "optical_frequencies_at_gamma_cm-1": [167, 168, 168, 203, 203, 204, 227, 229, 229], "frequencies_at_zone_boundary_cm-1": {"L": [107, 108, 137, 137, 155, 169, 197, 199, 201, 222, 222, 232], "X": [117, 122, 122, 133, 133, 183, 183, 202, 216, 229, 230, 231]}, "dispersion_cm-1": {"(ζ, 0, 0)": {"ζ = 0": [0, 0, 0, 167, 168, 168, 203, 203, 204, 227, 229, 229], "ζ = 1/4*": [40, 40, 73, 162, 164, 164, 202, 202, 208, 225, 228, 229], "ζ = 1/2*": [77, 77, 132, 151, 154, 155, 197, 197, 214, 225, 228, 228], "ζ = 3/4*": [107, 107, 125, 141, 141, 189, 189, 189, 209, 229, 229, 232], "ζ = 1": [117, 122, 122, 133, 133, 183, 183, 202, 216, 229, 230, 231]}, "(ζ, ζ, 0)": {"ζ = 0": [0, 0, 0, 167, 168, 168, 203, 203, 204, 227, 229, 229], "ζ = 1/4*": [55, 62, 95, 159, 159, 163, 201, 205, 209, 219, 228, 230], "ζ = 1/2*": [98, 105, 138, 141, 162, 163, 196, 199, 207, 221, 226, 226], "ζ = 3/4*": [116, 123, 126, 130, 152, 182, 187, 197, 216, 219, 228, 230], "ζ = 1": [117, 122, 122, 133, 133, 183, 183, 202, 216, 229, 230, 231]}, "(ζ, ζ, ζ)": {"ζ = 0": [0, 0, 0, 167, 168, 168, 203, 203, 204, 227, 229, 229], "ζ = 1/8*": [38, 38, 59, 164, 165, 165, 203, 204, 205, 225, 226, 230], "ζ = 1/4*": [70, 71, 110, 156, 156, 161, 204, 205, 205, 221, 222, 232], "ζ = 3/8*": [95, 96, 144, 144, 146, 163, 200, 201, 204, 221, 221, 232], "ζ = 1/2": [107, 108, 137, 137, 155, 169, 197, 199, 201, 222, 222, 232]}}, "density_of_states": {"bin_width_cm-1": 20, "percent_of_modes": [0, 0, 1, 2, 4, 10, 13, 11, 8, 15, 14, 23]}, "mean_frequency_cm-1": 173, "mean_frequency_by_element_cm-1": {"Hf": 137, "Fe": 207, "Ru": 185, "Sn": 162}, "debye_temperature_of_the_mean_frequency_K": 332, "widest_gap_cm-1": 0, "zero_point_energy_meV_per_atom": 32.2, "vibrational_free_energy_meV_per_atom": {"50 K": 32, "100 K": 29, "200 K": 13, "298 K": -15, "600 K": -142, "1000 K": -370}, "vibrational_entropy_J_per_K_mol_atoms": {"50 K": 2.0, "100 K": 9.1, "200 K": 22.2, "298 K": 31.3, "600 K": 48.2, "1000 K": 60.8}, "isochoric_heat_capacity_J_per_K_mol_atoms": {"50 K": 5.5, "100 K": 15.3, "200 K": 21.8, "298 K": 23.5, "600 K": 24.6, "1000 K": 24.8}, "isochoric_specific_heat_at_298_K_J_per_g_K": 0.207, "mean_on_site_force_constant_N_per_m": {"Hf": 212, "Fe": 145, "Ru": 215, "Sn": 196}, "rms_displacement_along_one_axis_at_298_K_Å": {"Hf": 0.054, "Fe": 0.062, "Ru": 0.055, "Sn": 0.058}, "rms_displacement_along_one_axis_at_0_K_Å": {"Hf": 0.027, "Fe": 0.039, "Ru": 0.031, "Sn": 0.031}}, "ground_state": {"method": "r²SCAN", "program": "dft", "energy_above_hull_meV_per_atom": 101, "magnetic_order": "antiferromagnetic"}, "notes_on_the_results": {"notes": ["For the interpolation, each force constant is shared among its pair's periodic images, with weights that fall as the seventh power of their distance, and the shares are then adjusted to meet Born and Huang's conditions of rotational invariance and zero stress. That leaves the modes at the superlattice's own wavevectors as they were calculated.", "The zone's boundary is listed only where a wave doubles the cell. The softest mode there has 60% of its kinetic energy on Hf, 26% on Ru and 13% on Sn, and moves the atoms mostly across the wavevector. Hf moves furthest.", "The spectrum has no gap wider than 6 cm⁻¹.", "It's calculated as a metal, without LO–TO splitting, so if the real crystal has a gap, the top of each band of modes may be too low.", "The forces are those of its calculated antiferromagnetic order at 0 K.", "The dispersion's lines are in the reciprocal axes of the conventional cell, and run from Γ up to the wave that doubles the primitive cell. A point with * is interpolated, which is least sure for the lowest branches, and can make a real mode imaginary, or an imaginary one real. On a superlattice under 10 Å across, a low mode with * can be off by half or more, as one was in our test of HfVGe. The moments make some equivalent directions unlike. Each line is only one of those, and its indices don't say which.", "The remaining notes are on the crystal's structure and ground state.", "Calculated moments can open a gap as narrow as this crystal's in one that is really a metal, as r²SCAN's do in TaSe₂, though a real gap may also be wider."]}, "run_times": {"this_property": ["r²SCAN single point, 29 runs (spin-polarised): from 30 s (8 atoms, 1,372 k-points) to 4.4 min (16 atoms, 686 k-points) on 16 vCPUs, summing to 85 min.", "phonopy, phonon spectrum and thermal properties from given force constants (4 atoms): 2 s on 4 vCPUs (AMD EPYC).", "phonopy, phonon spectrum and thermal properties from given force constants (4 atoms): 1 s on 1 vCPU (Intel Xeon).", "phonopy, phonon density of states from given force constants (4 atoms): 1 s on 1 vCPU (Intel Xeon).", "phonopy, phonon dispersion from given force constants (4 atoms): 1 s on 1 vCPU (Intel Xeon).", "Together these used 23 vCPU-hours."]}}